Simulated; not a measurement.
{"subject": "Diffusion of one W adatom on Mo(110), with half a layer of O in threefold hollows (2×1)", "series": ["Adatoms on Mo(110), with half a layer of O in threefold hollows (2×1), in which the adatom changes"], "substrate": "The cell has Mo₆₄O₈ and one adatom, in 10.89 × 10.89 Å at 109°, and is 23.3 Å high. The slab was cut from the bulk crystal, with 4 atomic layers. The lowest 2 are held at the bulk's places. Its lattice constants are r²SCAN+rVV10's. The pattern of O is borrowed from W(110). The clean slab was relaxed in each semilocal method, also from one random shake, which found nothing lower by over 0.02 eV.", "method": {"r²SCAN+rVV10": "Plane-wave PAW in the DFT code, with a cutoff of 570 eV (the middle of a smooth one), 3 × 3 k-points centred on Γ, Gaussian smearing of 0.15 eV extrapolated to zero, and a dipole correction. Spin is collinear, with a free moment. Each site and saddle is converged to 0.03 eV/Å on DFT's own forces, and each saddle's DFT curvature along its path is negative or nearly zero, unless a doubt says otherwise. Forces had an SCF tolerance of 1e-6 eV an atom, which is looser than the default. Each energy had the default, and the program's search for lower electronic states.", "rev-vdW-DF2": "Converged in the same way in the same cell, with a cutoff of 510 eV. Its points began at r²SCAN+rVV10's, and it had no search of its own for other sites or paths.", "RPBE": "Converged in the same way in the same cell, with a cutoff of 510 eV. r²SCAN+rVV10's points didn't give its barriers, so it had a search of its own, from those paths.", "search": "The learned potential PET-MAD-S v1.6.0, corrected to this case's 68 r²SCAN+rVV10 points, proposed the structures. From 18 unlike places it found 5 sites and traced 21 paths between sites. Exchange with the surface's atoms isn't covered. Every energy here is DFT's, but which sites a saddle joins, and the stability of each point in other directions, rest on that corrected potential.", "left_out": "The energies have no zero-point or thermal part, and no spin–orbit coupling. The cell is neutral, and the surface has no defects but those named."}, "known_errors": ["Against 87 measured barriers on flat faces, mostly of metals, r²SCAN+rVV10's median error is 26% (0.08 eV), more often too high than too low, which misses our mark of 20%. Between cases that share an adatom or a substrate and differ by over 0.1 eV, it has the right order in 169 of 186 pairs, with a mean error of 47% of the mean difference. The measurements have errors too, and those of different laboratories sometimes differ severalfold. Only 9 of them aren't on metals (Ge(001), Si(001), TiO2(110), graphene), and there the median error is 31% (0.09 eV), or 26% in PBEsol.", "Against 26 measured adsorption energies of metal atoms, nearly all on metals, r²SCAN+rVV10's median error is 26% (0.53 eV; always guessing the measured median gives 15%), and it binds too strongly in 21. That misses our mark of 10%.", "A harder search from other starts, begun on another potential, was made for 19 random cases of this sort (4 slower ones, on the less symmetric faces above all, had not ended, and may do worse). It changed 1 of 18 barriers by over 0.03 eV (+0.12 eV), and 3 more had a value in only one of the searches. Rearranged structures are only met by chance, and it met one over 0.1 eV below the usual search's lowest in 4 of those cases. In one its lowest site was 0.1 eV (3%) lower.", "Thicker or wider slabs of this sort weren't tried with an adatom."], "meanings": "An adsorption energy is from the clean slab and the free atom, and is negative where the atom binds. A barrier for hopping is the highest saddle on the lowest route that was found from the adatom's lowest site to a copy of it, less that site's energy. A structure counts as rearranged, and not as a site, if an atom of the slab has left its place, or if the adatom lies over 2 Å below where it would touch the slab from above (by covalent radii).", "doubts": ["Some of these results are doubtful; see the notes after them."], "energies_eV": {"barrier for hopping, in the easiest direction": {"r²SCAN+rVV10": 1.405, "rev-vdW-DF2": 1.279}, "barrier for hopping, in any other direction": {"r²SCAN+rVV10": 1.416, "rev-vdW-DF2": 1.44}, "adsorption energy": {"r²SCAN+rVV10": -5.573, "rev-vdW-DF2": -6.187}, "adsorption energy in the rearranged structure": {"r²SCAN+rVV10": -5.801}}, "not_found": ["RPBE has no barrier for hopping in the easiest direction, as the starts that were followed sank or reacted on the learned potential. That is no proof that DFT has no site on the surface."], "agreement_between_methods": ["The barrier for hopping spans 0.126 eV among these 2 methods, or 9% of their mean size.", "The adsorption energy spans 0.614 eV among these 2 methods, or 10% of their mean size.", "They agree on the sign of each energy that more than one of them gives."], "routes_in_r²SCAN+rVV10": {"barrier for hopping, in the easiest direction": "On the corrected potential the route has 3 moves, of 1.6, 1.4 and 2.7 Å, and advances by (4.5, 2.6) Å.", "barrier for hopping, in any other direction": "On the corrected potential the route has 5 moves, of 1.6, 1.4, 1.2, 1.0 and 1.9 Å, and advances by (5.4, 0.0) Å."}, "sites_and_saddles_in_r²SCAN+rVV10": {"lowest site": {"nearest_neighbours_A": "1 O at 1.86, 1 O at 1.89, 2 Mo at 2.48, 1 Mo at 2.92", "height_over_the_clean_slab's_outermost_atom_A": 0.69, "most_displaced_atom_of_the_slab": "O, by 1.26 Å, with its neighbours 1 W at 1.89, 1 Mo at 2.15 Å", "adatom's_Bader_charge_e": 1.02, "adatom's_Hirshfeld_moment_muB": 0.0, "change_in_the_work_function_eV": -0.37, "atoms_around_the_adatom_A": "W 0.00 0.00 0.00; O 0.40 -1.82 -0.08; O 0.97 1.62 -0.14; Mo -1.52 0.34 -1.93; Mo 1.46 0.47 -1.95; Mo -0.64 -2.18 -1.84; Mo 0.42 2.88 -1.79; Mo 2.17 -2.24 -1.68; O -0.97 3.82 -0.66; Mo 0.40 -0.95 -4.02; Mo -2.35 2.91 -1.84"}, "saddle of the hop in the easiest direction": {"energy_over_the_lowest_site_eV": 1.405, "nearest_neighbours_A": "1 O at 1.87, 1 Mo at 2.36, 1 Mo at 2.49, 1 Mo at 2.83", "height_over_the_clean_slab's_outermost_atom_A": 0.73, "most_displaced_atom_of_the_slab": "O, by 0.79 Å", "adatom's_Bader_charge_e": 0.56, "adatom's_Hirshfeld_moment_muB": 0.0, "change_in_the_work_function_eV": -0.41, "adatom's_rough_share_of_the_motion_along_the_path": 0.31, "atoms_around_the_adatom_A": "W 0.00 0.00 0.00; O -1.71 -0.75 -0.06; Mo -0.05 -1.46 -1.86; Mo -0.85 1.32 -1.93; Mo 1.73 1.28 -1.84; O -2.31 2.16 -0.74; O -0.55 -3.13 -0.75; Mo 2.56 -1.22 -1.82; Mo -2.84 -1.20 -1.79; O 3.16 2.13 -0.69; O 4.08 -0.45 -0.71; Mo 0.87 -0.05 -4.10"}, "saddle of the hop in another direction": {"energy_over_the_lowest_site_eV": 1.416, "nearest_neighbours_A": "1 O at 1.87, 1 Mo at 2.32", "height_over_the_clean_slab's_outermost_atom_A": 0.83, "most_displaced_atom_of_the_slab": "O, by 1.16 Å, with its neighbours 1 W at 1.87, 1 Mo at 2.15 Å", "adatom's_Bader_charge_e": 0.68, "adatom's_Hirshfeld_moment_muB": 1.54, "cell's_moment_muB": 1.57, "change_in_the_work_function_eV": -0.49, "adatom's_rough_share_of_the_motion_along_the_path": 0.85, "atoms_around_the_adatom_A": "W 0.00 0.00 0.00; O 1.62 0.91 -0.20; Mo -0.76 -0.33 -2.16; O 1.69 -1.97 -0.72; Mo 2.19 -0.31 -1.88; Mo 1.24 2.17 -1.93; O -0.14 3.18 -0.79; Mo -1.57 2.25 -1.94; Mo 0.22 -2.77 -1.94; Mo -3.35 -0.40 -1.96"}, "other site 1": {"energy_over_the_lowest_site_eV": 0.626, "nearest_neighbours_A": "1 O at 2.04, 1 Mo at 2.42, 1 Mo at 2.45, 1 Mo at 2.72, 1 Mo at 2.83", "height_over_the_clean_slab's_outermost_atom_A": 0.67, "most_displaced_atom_of_the_slab": "O, by 0.31 Å", "adatom's_Bader_charge_e": 0.36, "adatom's_Hirshfeld_moment_muB": 0.0, "change_in_the_work_function_eV": -0.67, "atoms_around_the_adatom_A": "W 0.00 0.00 0.00; O -1.95 -0.41 -0.43; Mo -0.74 -1.43 -1.81; Mo 1.01 1.32 -1.80; Mo -1.65 1.23 -1.77; Mo 1.89 -1.24 -1.70; O 2.50 2.16 -0.63; O -1.28 -3.09 -0.69; O 3.41 -0.41 -0.61; O -3.06 2.17 -0.65; Mo 0.18 -0.05 -4.04; Mo -3.53 -1.18 -1.84"}, "rearranged structure": {"energy_over_the_lowest_site_eV": -0.228, "nearest_neighbours_A": "1 O at 1.79, 1 O at 2.00, 1 Mo at 2.48, 1 Mo at 2.56, 1 Mo at 2.86", "height_over_the_clean_slab's_outermost_atom_A": 0.73, "most_displaced_atom_of_the_slab": "O, by 1.63 Å, with its neighbours 1 W at 1.79 Å", "adatom's_Bader_charge_e": 0.97, "adatom's_Hirshfeld_moment_muB": 0.0, "change_in_the_work_function_eV": -0.3, "atoms_around_the_adatom_A": "W 0.00 0.00 0.00; O 1.45 -0.96 0.41; O -0.48 1.87 -0.51; Mo 0.93 1.15 -1.99; Mo -1.03 -1.35 -1.92; Mo 1.83 -1.48 -1.63; Mo -1.94 1.21 -1.93; O 1.29 -3.24 -0.70; Mo -0.02 -0.16 -4.09; Mo -0.02 3.65 -1.86; Mo 3.53 1.20 -1.91"}}, "clean_surface": {"work_function_eV": {"r²SCAN+rVV10": 5.16, "rev-vdW-DF2": 5.37, "RPBE": 5.03}, "top_layer's_d_band_centre_from_the_Fermi_level_eV": {"r²SCAN+rVV10": {"Mo": -0.33}}}, "free_atom": {"moment_muB": {"r²SCAN+rVV10": 6.0, "rev-vdW-DF2": 6.0, "RPBE": 6.0}, "note": "Each is that method's lowest state, while the real atom has 4 unpaired electrons (by ASE's table)."}, "notes_on_the_results": {"doubts": ["The search met a structure in which the atom has gone beneath the surface, or displaced or reacted with its atoms, and which is 0.23 eV lower in r²SCAN+rVV10. So any barriers are those of a metastable adatom, and the barrier to that structure, which wasn't calculated, may be lower.", "In r²SCAN+rVV10 a path between sites that is lower than the hop leads down into a rearranged structure, on the corrected potential. It wasn't counted as a hop, so the atom may well sink or react before it hops, and no rates are given."]}, "run_times": ["r²SCAN+rVV10 relaxation of a clean slab (72 atoms): 1,120 s on 16 vCPUs (AMD EPYC).", "search for sites and paths on the learned potential PET-MAD-S v1.6.0 (73 atoms): 312 s on 8 vCPUs (Intel Xeon).", "r²SCAN+rVV10 single points that steer the search in the DFT code, 16 runs (73 atoms): 15 to 29 s each on one H100.", "search for sites and paths on the learned potential PET-MAD-S v1.6.0, corrected to the DFT points so far, 5 runs (73 atoms): 109 to 1,914 s each on 8 vCPUs (Intel Xeon).", "r²SCAN+rVV10 points that settle a minimum, and its search for lower states, in the DFT code, 3 runs (73 atoms): 54 to 77 s each on one H100.", "r²SCAN+rVV10 points that settle a saddle, and its search for lower states, in the DFT code, 5 runs (73 atoms): 65 to 86 s each on one H100.", "search for sites and paths on the learned potential PET-MAD-S v1.6.0, corrected to the DFT points so far, 2 runs (73 atoms): 204 to 803 s each on 16 vCPUs (AMD EPYC).", "r²SCAN+rVV10 single point of a clean slab, with the search for lower states, in the DFT code (72 atoms): 972 s on 16 vCPUs (AMD EPYC).", "r²SCAN+rVV10 states of a free atom in the DFT code (1 atoms): 43 s on 8 vCPUs (AMD EPYC).", "r²SCAN+rVV10 single points for the adatom's vibrations in the DFT code, 2 runs (73 atoms): 48 to 66 s each on one H100.", "rev-vdW-DF2 relaxation of a clean slab, 2 runs (72 atoms): 62 to 429 s each on 16 vCPUs (AMD EPYC, Intel Xeon).", "rev-vdW-DF2 single point of a clean slab, with the search for lower states, in the DFT code (72 atoms): 368 s on 16 vCPUs (Intel Xeon).", "rev-vdW-DF2 states of a free atom in the DFT code (1 atoms): 27 s on 8 vCPUs (AMD EPYC).", "rev-vdW-DF2 points that settle a minimum, and its search for lower states, in the DFT code (73 atoms): 46 s on one H100.", "rev-vdW-DF2 points that settle a saddle, and its search for lower states, in the DFT code, 3 runs (73 atoms): 60 to 183 s each on one H100.", "RPBE relaxation of a clean slab, 2 runs (72 atoms): 64 to 455 s each on 16 vCPUs (AMD EPYC, Intel Xeon).", "RPBE single point of a clean slab, with the search for lower states, in the DFT code (72 atoms): 380 s on 16 vCPUs (Intel Xeon).", "RPBE states of a free atom in the DFT code (1 atoms): 16 s on 8 vCPUs (AMD EPYC).", "RPBE points that settle a minimum, and its search for lower states, in the DFT code, 3 runs (73 atoms): 63 to 106 s each on one H100.", "RPBE points that settle a saddle, and its search for lower states, in the DFT code, 3 runs (73 atoms): 48 to 73 s each on one H100.", "RPBE single points that steer the search in the DFT code, 3 runs (73 atoms): 17 to 19 s each on one H100."]}